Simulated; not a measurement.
{"formula": "S", "space_group": "R-3", "property": "sound speeds, the Debye temperature, and rough estimates of the thermal conductivity", "method": {"name": "Christoffel's equation for sound, starting from the crystal as relaxed in vdW-DF2", "program": "VASP 6.6.1", "run_in": "vdW-DF2", "by_quantity": ["Debye temperature, longitudinal speed of sound, transverse speed of sound: vdW-DF2, from the elastic constants"], "in_general": "The elastic constants, from strained cells in the ground state's own method, give the speeds and the Debye temperature. Cahill's model gives the conductivity of a glass, and Slack's formula a rough one for the crystal, with no scattering calculated and the anharmonicity guessed from Poisson's ratio. In our test on 51 measured crystals, with r²SCAN's elastic constants, Slack's was typically off by a factor of 2.6, either way. The ground state's own program gives the stresses. Our own scripts fit the elastic constants to them, and apply the published formulas.", "caveats": ["Its strongest bonds join up in one direction at most, so the forces between its chains, molecules, ions or lone atoms set most of its speeds. Vibrations, which are left out, would soften those forces. Cahill's model counts every atom, and so can be too high for a crystal of stiff molecules."]}, "notes": ["Its strongest bonds join up in one direction at most, so the forces between its chains, molecules, ions or lone atoms set most of its speeds. Vibrations, which are left out, would soften those forces. Cahill's model counts every atom, and so can be too high for a crystal of stiff molecules."], "structure": {"cell": {"a": 11.107, "c": 4.477}, "sites": [["S", "18f", 0.041, 0.1901, 0.1021]], "relaxed_in": "vdW-DF2", "starting_structure": "a measured one from the Crystallography Open Database"}, "values": {"longitudinal_sound_speed_of_a_polycrystal_in_km/s": 3.06, "shear_sound_speed_of_a_polycrystal_in_km/s": 1.69, "Debye_mean_of_the_sound_speeds_in_km/s": 1.82, "highest_sound_speed_in_any_direction_in_km/s": 3.63, "lowest_sound_speed_in_any_direction_in_km/s": 1.32, "acoustic_impedance_of_a_polycrystal_in_MRayl": 6.1, "Debye_temperature_from_the_elastic_constants_in_K": 182, "least_lattice_thermal_conductivity_at_300_K_by_Cahill's_model_in_W/(m_K)": 0.39, "lattice_thermal_conductivity_at_300_K_by_Slack's_formula_in_W/(m_K)": 0.7}, "notes_on_the_results": {"notes": ["Sound, from the elastic constants by VASP's vdW-DF2: in a polycrystal 3.06 km/s lengthwise and 1.69 in shear, from a bulk modulus of 11.1 GPa, a shear modulus of 5.7 GPa and a density of 2.00 g/cm³. Its acoustic impedance is 6.1 MRayl.", "The three waves' speeds in km/s are 3.54, 2.15 and 1.43 along a; 2.52, 1.57 and 1.57 along c. Over all directions they range from 1.32 to 3.63.", "Debye temperature: 182 K, from a mean speed of 1.82 km/s, which is over the single crystal's directions and weights the slowest waves most.", "Cahill's model gives 0.39 W/(m K) at 300 K for the conductivity that its lattice would have as a glass, which is roughly the least that it could have.", "Slack's formula gives 0.67 W/(m K) at 300 K, for 6 atoms in the primitive cell and a Grüneisen parameter of 1.65, which is only guessed from Poisson's ratio, 0.28. No scattering of phonons was calculated."]}, "run_times": {"this_calculation": ["The learned potential PET-OMat, finite-difference Hessian to precondition DFT's relaxation, 5 runs (6 atoms): 11 to 12 s each on 4 vCPUs (Intel Xeon), summing to 58 s.", "VASP, vdW-DF2 relaxation in a fixed cell for the elastic constants, 5 runs (6 atoms, 128 k-points): from 37 s (2 steps) to 3.0 min (3 steps) on 16 vCPUs, summing to 11 min.", "Together these used 2.9 vCPU-hours."]}}